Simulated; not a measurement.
{"step": "Mo((CH3)3CN)2Cl2* + Al* → Mo((CH3)3CN)2Cl* + AlCl*", "covered_by": "Al*, 25 in the cell, or 14.3 a nm²", "face": "Mo(110)", "about": "Part of a network of reactions for the thermal atomic layer deposition of Mo on itself. The slab was cut from the crystal at rev-vdW-DF2's lattice (a = 3.149 Å), and is 6.7 Å thick, with its lowest 50% of atoms held. In rev-vdW-DF2's tests of this slab with Cl, CO and an adatom, a finer k-mesh than the energies' moved an energy of adsorption by up to 0.03 eV (1.5%), a wider cell (where the site was the same) by 0.02 eV (0.8%), and more held layers by 0.02 eV (0.9%), where the percentages are of those energies' mean size. ", "method": "Plane-wave PAW DFT in our DFT code. rev-vdW-DF2 made the structures and vibrations, from starts that learned potentials proposed, and r²SCAN+rVV10, optB88-vdW and RPBE are single points on those structures. optB88-vdW is close kin to rev-vdW-DF2, so their agreement shows little. RPBE has no dispersion, so it binds large fragments too weakly, to the slab and to each other. A star marks what is adsorbed. Energies are electronic, with no zero-point energy unless they say so. PET-MAD ran with D3 dispersion. The slab is Mo100, with its lowest 50 atoms held, in a cell of 1.75 nm² by 27.5 Å, with a dipole correction. Its k-mesh is 2×2 shifted for structures and 3×3 for energies, which are extrapolated from a Gaussian smearing of 0.2 eV. Each energy had a search for lower electronic states. rev-vdW-DF2's also tested for a magnet, and the other methods have spin only where it found one. In a bond or a structure the slab's atoms are marked (s) and the layer's (l), and z is from the slab's highest atom under the layer alone. Atoms count as bonded within 1.22 times the sum of their covalent radii plus 0.1 Å, and hollows of different stacking aren't told apart. Wavenumbers are with the slab held still, so by the reduced mass the stretch of a bond to one of its atoms is too low, by up to about half where that atom is much the lighter. The layer is held still too, so the stretch of a heavy atom's bond to one of its light atoms can be several times too low. The layer serves as the surface. Its atoms stay near their places in the lowest arrangement found in which all touch the slab, and none of the slab's moves by over about 1.8 Å. Each energy is taken against that layer alone. Whatever the equation names is added to the whole layer. Whether such a layer would form, or last at a process's temperature, isn't tested here. Each reactant and product is at its lowest found, in a cell of its own with the whole layer.", "the_layer_alone_in_rev-vdW-DF2": {"copies_by_their_bonds": {"Al to 3 Mo": 25}, "contacts_of_bonding_length_between_copies": {"Al–Al": 75}}, "search": "The learned potential PET-MAD began 18 scans and 40 guesses with the bonds half made, and refined the lowest. DFT tried 3 of its lowest paths, and a lower one may exist. Moves between sites are taken to be faster than the step.", "known_errors": ["Against 15 barriers of small molecules on Ru, Rh, Ir and NiAl, derived from measurements (three are those of functionals that match molecular beams, one of them RPBE), the mean absolute error was 0.41 eV (46% of the mean size) in rev-vdW-DF2, 0.50 (55%) in r²SCAN+rVV10, 0.35 (39%) in optB88-vdW and 0.16 (18%) in RPBE. On average rev-vdW-DF2 put the 7 from the gas 0.56 eV (77%) too low, the 5 splittings on the surface 0.29 eV (31%) too low and the 3 recombinations 0.28 eV (22%) too high. In rev-vdW-DF2, 29 differences between them of over 0.2 eV (0.87 on average) were 58% off, and 86% had the right sign. So rev-vdW-DF2 missed our pass mark (0.2 eV and 25%, with differences under 50% off and 85% right in sign). RPBE met it. Trends between faces are barely tested. No measured case had a halogen, a precursor or a large ligand, or was on Mo or a silicide.", "In all 26 whole reactions that were checked against tabulated enthalpies (of metal halides, carbonyls and RuO₄), all four methods put the way from the gaseous precursor to the film too far uphill, by a mean 1.6 to 1.9 eV a molecule (47% to 57% of the mean size). Their spread doesn't show this error, and how it's shared among the steps is unknown.", "That check is of clean faces. Among spectators only two values were checked, water's binding among O on Ru and CO's barrier to burning among O on Rh (with 0.44 of a layer, against the measured 0.5), and the mean absolute error was 0.18 eV (20% of the mean size) in rev-vdW-DF2, 0.33 (37%) in r²SCAN+rVV10, 0.18 (21%) in optB88-vdW and 0.27 (30%) in RPBE. These are too few for a pass.", "A lower arrangement may exist. A fragment that is no step's reactant has seldom had such a start.", "Of 161 random states and tops on covered faces, a search twice as long from another seed found one lower by over 0.1 eV for 29 (18%), by 1.12 eV at most, and only a higher one for 25. It found one for 1 of the 2 that had none.", "In 14 random cases with no spin in the narrower cells, VASP's r²SCAN+rVV10 gave the saddles' heights over their two ends within 0.008 eV of this program's on average (1.0% of their mean size), and 0.04 eV at worst."], "outcome": "The top is a saddle that was converged on DFT's forces, with a negative curvature along its mode. DFT relaxations from its two sides gave the structures before and after it. Those could stop at 0.05 eV/Å, so either may be a shelf and no true minimum.", "top_above_the_reactants_eV": {"covered": {"rev-vdW-DF2": 0.41, "r²SCAN+rVV10": 0.6, "optB88-vdW": 0.39, "RPBE": 0.37, "range": "0.23 eV, 52% of their mean size (0.21 eV without RPBE)"}, "clean": {"rev-vdW-DF2": 0.55, "r²SCAN+rVV10": 0.58, "optB88-vdW": 0.66, "RPBE": 1.01}}, "rise_of_the_top_from_the_clean_face_eV": {"rev-vdW-DF2": 3.34, "r²SCAN+rVV10": 3.57, "optB88-vdW": 3.06, "RPBE": 2.01, "range": "1.56 eV, 52% of their mean size (0.51 eV without RPBE)", "signs": "agree"}, "rates": {"about": "By transition-state theory, at kT/h over the highest in free energy of the top and the two sides, with no tunnelling, diffusion or count of equivalent paths. Where two fragments meet, a constant is per site, and is to be multiplied by both coverages. The adsorbate's atoms vibrate harmonically on a rigid slab, with imaginary modes and those under 50 cm⁻¹ raised to that, which understates the entropy of what is loosely bound. They leave out the layer's own vibrations and the entropy of its arrangements. The products apart have no energy here, so no rise to them is counted.", "°C": [200, 300, 400], "forward": {"rev-vdW-DF2_zero_point_change_to_the_top_eV": -0.03, "rev-vdW-DF2_prefactor_over_the_top_at_300_°C_per_s": "9.9e+12", "log10_rate_constant_per_s": {"rev-vdW-DF2": [8.9, 9.6, 10.2], "r²SCAN+rVV10": [6.9, 8.0, 8.8], "optB88-vdW": [9.2, 9.9, 10.4], "RPBE": [9.3, 10.0, 10.4], "range": [2.4, 2.0, 1.6], "range_without_RPBE": [2.3, 1.9, 1.6]}}}, "in_rev-vdW-DF2": {"apart": {"Mo((CH3)3CN)2Cl2*": "Mo to 3 Al; N to 2 Al; Cl to 1 Al (×2)", "Al*": "Al to 4 Al"}, "along_the_path": {"before": {"eV_against_the_top_on_the_structures_mesh": -0.25, "parting_Mo1–Cl31_Å": 2.52, "forming_Cl31–Al32_Å": 3.71, "bonded": "Mo to 4 Al; N to 1 Al (×2); Cl to 1 Al (×2); Al to 4 Al"}, "top": {"eV_against_the_top_on_the_structures_mesh": 0.0, "parting_Mo1–Cl31_Å": 2.89, "forming_Cl31–Al32_Å": 2.36, "bonded": "Mo to 4 Al; N to 1 Al (×2); Cl to 1 Al; Al to 4 Al"}, "after": {"eV_against_the_top_on_the_structures_mesh": -0.83, "parting_Mo1–Cl31_Å": 5.74, "forming_Cl31–Al32_Å": 2.14, "bonded": "Mo to 4 Al; N to 1 Al (×2); Al to 4 Al"}}, "at_the_top": {"bonds_to_the_slab_Å": {"Mo1–Al(l)": [2.6, 2.67, 2.79, 2.81], "N15–Al(l)": [1.97], "N29–Al(l)": [1.99], "Cl30–Al(l)": [2.53], "Al32–Al(l)": [2.52, 2.6, 2.81, 3.09]}, "own_bonds_Å": {"C2–C6": 1.54, "C6–C7": 1.53, "C6–C11": 1.53, "Mo1–N15": 1.92, "C6–N15": 1.48, "C16–C20": 1.54, "C20–C21": 1.54, "C20–C25": 1.54, "Mo1–N29": 1.92, "C20–N29": 1.47, "Mo1–Cl30": 2.45, "Mo1–Cl31": 2.89, "Cl31–Al32": 2.36}, "bader_charge_e": "not given, as its basins were doubtful", "work_function_eV": {"the_layer_alone": 4.58, "with_it": 4.14}, "wavenumbers_cm-1": "81i 51 60 61 66 70 78 94 100 105 119 126 132 164 184 190 195 196 223 227 232 235 264 273 277 285 288 291 292 308 363 366 371 376 470 489 507 510 535 572 774 780 887 890 897 900 923 930 952 988 999 1004 1010 1012 1153 1161 1187 1188 1194 1195 1330 1331 1334 1336 1361 1365 1412 1414 1415 1421 1422 1427 1434 1437 1444 1447 1451 1461 2910 2921 2922 2925 2937 2941 2975 2987 2988 2992 3003 3005 3008 3010 3012 3017 3019 3030", "structure_Å": "Mo1 0.00 0.00 4.22; C2 -1.73 0.82 6.91; H3 -1.61 -0.27 6.88; H4 -0.74 1.30 7.01; H5 -2.32 1.07 7.81; C6 -2.46 1.32 5.65; C7 -2.63 2.84 5.75; H8 -3.19 3.10 6.66; H9 -3.19 3.23 4.88; H10 -1.66 3.35 5.78; C11 -3.83 0.64 5.59; H12 -3.73 -0.45 5.45; H13 -4.38 0.83 6.53; H14 -4.44 1.04 4.77; N15 -1.65 0.96 4.47; C16 2.67 -2.82 5.73; H17 3.33 -3.09 4.89; H18 3.16 -3.15 6.66; H19 1.72 -3.37 5.62; C20 2.42 -1.31 5.76; C21 3.76 -0.55 5.84; H22 4.41 -0.82 4.99; H23 3.59 0.53 5.83; H24 4.29 -0.82 6.77; C25 1.59 -0.97 7.01; H26 2.13 -1.28 7.92; H27 1.40 0.11 7.07; H28 0.63 -1.51 6.99; N29 1.67 -0.87 4.57; Cl30 -1.15 -2.14 4.54; Cl31 1.15 2.40 5.35; Al32 1.00 4.40 4.12; Al(l) 1.91 -1.29 2.64; Al(l) -0.90 -1.40 2.14; Al(l) 0.79 1.16 2.03; Al(l) -1.91 1.17 2.54; Al(l) 1.99 6.35 2.35; Al(l) 2.51 3.69 2.13; Al(l) -0.33 3.69 2.11; Al(l) -0.72 6.32 2.41"}}, "notes": ["The equation's Al* is a further atom on the whole layer, which is often bound more weakly than the layer's own, and its coverage isn't the layer's. Handing the same piece to the layer's own atoms is another step, the plain splitting.", "Some of the clean face's values are from a cell of another width.", "On the clean face, the Mo–Cl distance is already 3.12 Å in the minimum before the saddle, which is past what counts as a bond. "], "doubts": ["Some of these results are doubtful; see the notes after them."], "notes_on_the_results": {"doubts": ["In rev-vdW-DF2 1 of 4 starts of Mo((CH3)3CN)2Cl2* didn't stay as they were. The lowest of those became Mo((CH3)3CN)2Cl* + Cl*, 0.16 eV below the given state, which may be short-lived.", "On PET-MAD 66 of 112 starts of Mo((CH3)3CN)2Cl2* broke up, so it may split as it lands. Its state is only the lowest that stayed whole.", "In rev-vdW-DF2 1 of 5 starts of Mo((CH3)3CN)2Cl2* on the clean face didn't stay as they were. The lowest of those became Mo((CH3)3CN)2Cl* + Cl*, 0.01 eV below the given state, which may be short-lived.", "On PET-MAD 58 of 112 starts of Mo((CH3)3CN)2Cl2* on the clean face broke up, so it may split as it lands. Its state is only the lowest that stayed whole."]}, "run_times": ["a search for a fragment's layers with the learned potential PET-MAD (129 atoms): 884 s on 16 vCPUs (AMD EPYC).", "anneals by molecular dynamics, and relaxations with a learned potential, and not DFT (125 atoms): 42 s on one shared H100.", "relaxations with a learned potential, and not DFT (125 atoms): 1 s on one shared H100.", "rev-vdW-DF2 relaxation of a slab in our DFT code (125 atoms): 83 s on 16 vCPUs (AMD EPYC).", "rev-vdW-DF2 single point on a slab in our DFT code, with a search for lower electronic states, 2 runs (125 atoms): 59 to 883 s each on 16 vCPUs (AMD EPYC, Intel Xeon).", "a search for a fragment's poses with the learned potential PET-MAD (156 atoms): 2,938 s on 16 vCPUs (AMD EPYC).", "a search for a step's saddles with the learned potential PET-MAD (157 atoms): 3,487 s on 16 vCPUs (AMD EPYC).", "rev-vdW-DF2 search for a saddle and its ends in our DFT code, with the learned potential PET-MAD choosing the steps (157 atoms): 7,939 s on 16 vCPUs (Intel Xeon).", "a run of our DFT code that needed more memory, 2 runs (125 to 157 atoms): 280 to 288 s each on 16 vCPUs (AMD EPYC).", "rev-vdW-DF2 single point on a slab in our DFT code, with a search for lower electronic states, 2 runs (125 to 157 atoms): 355 to 541 s each on 32 vCPUs (AMD EPYC).", "r²SCAN+rVV10 single point on a slab in our DFT code, with a search for lower electronic states, 2 runs (125 to 157 atoms): 378 s each on 16 vCPUs (AMD EPYC).", "optB88-vdW single point on a slab in our DFT code, with a search for lower electronic states, 2 runs (125 to 157 atoms): 127 to 189 s each on 16 vCPUs (AMD EPYC).", "RPBE single point on a slab in our DFT code, with a search for lower electronic states, 2 runs (125 to 157 atoms): 136 to 153 s each on 16 vCPUs (AMD EPYC, Intel Xeon).", "rev-vdW-DF2 force constants of an adsorbate by finite differences in our DFT code, 6 runs (157 atoms): 1,178 to 4,732 s each on 16 vCPUs (AMD EPYC, Intel Xeon)."]}